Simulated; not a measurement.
{"formula": "Ba4RhGa3", "space_group": "Pmm2", "property": "relaxed structure and formation energy", "method": {"name": "r²SCAN", "program": "dft", "known_error": "On alloys and other crystals with few anions or none in our tests, it missed measured formation enthalpies by 0.05 eV per atom and volumes by 1.5% on average. Its competing phases and elements may have used any of our builds. Put on one zero, their energies agreed within 0.13 meV per atom in nine of ten, but about one magnetic run in fifty ended in another state."}, "notes": ["A learned potential took the relaxation's first steps, and DFT finished it. No distortion of lower symmetry was looked for, except any that an order of spins or orbitals brings, so the crystal may be unstable against one.", "The hull is built from a list of measured and predicted phases of these elements, in the same method. Most of those were relaxed by a learned potential and then loosely by DFT, which in a few left the potential's cell as it was.", "In our tests the cohesive energies of 22 transition metals missed by 0.4 eV per atom on average, and a compound carries its elements' errors in proportion.", "The states at the Fermi level are averaged over about 0.1 eV.", "A label such as Ba1 counts that element's sites, in the structure's order.", "The formation energy is relative to bcc Ba, fcc Rh and α-Ga.", "Our list of phases has no other structure of this formula, so none was compared."], "structure": {"cell": {"a": 4.502, "b": 5.002, "c": 11.992}, "sites": [["Ba", "1a", 0, 0, 0], ["Ba", "1b", 0, 0.5, 0.4791], ["Ba", "1c", 0.5, 0, 0.7061], ["Ba", "1d", 0.5, 0.5, 0.2038], ["Rh", "1a", 0, 0, 0.307], ["Ga", "1b", 0, 0.5, 0.7978], ["Ga", "1c", 0.5, 0, 0.3939], ["Ga", "1d", 0.5, 0.5, 0.9061]], "relaxed_in": "r²SCAN", "before_relaxation": {"source": "a calculated one from the Alexandria database", "space_group": "Pmm2", "cell": {"a": 4.533, "b": 5.028, "c": 12.052}, "sites": [["Ba", "1a", 0, 0, 0], ["Ba", "1b", 0, 0.5, 0.4821], ["Ba", "1c", 0.5, 0, 0.707], ["Ba", "1d", 0.5, 0.5, 0.2048], ["Rh", "1a", 0, 0, 0.3053], ["Ga", "1b", 0, 0.5, 0.7972], ["Ga", "1c", 0.5, 0, 0.3963], ["Ga", "1d", 0.5, 0.5, 0.9076]]}}, "values": {"formation_energy_eV_per_atom": -0.44, "energy_above_hull_meV_per_atom": 59, "cohesive_energy_eV_per_atom": 3.2, "band_gap_eV": 0.0, "states_at_fermi_level_per_eV_per_atom": 0.76, "unenhanced_sommerfeld_coefficient_mJ_per_K2_per_mol_of_atoms": 1.79, "density_g_per_cm3": 5.3, "volume_Å3_per_atom": 33.75, "magnetic_order": "none", "dimensions_of_bonding": 3, "is_polar": true, "nearest_neighbours_Å": {"Rh–Ga": 2.48, "Ga–Ga": 2.6, "Ba–Rh": 3.24, "Ba–Ga": 3.38}, "neighbours": {"Ba1": "6 Ga (2 at 3.48 and 4 at 3.55 Å), 1 Rh at 3.68 Å and 6 Ba (4 at 4.16 and 2 at 4.18 Å)", "Ba2": "2 Rh at 3.24 Å, 5 Ga (4 at 3.52 and 1 at 3.82 Å) and 6 Ba (2 at 4.00 and 4 at 4.33 Å)", "Ba3": "7 Ga (2 at 3.46, 4 at 3.54 and 1 at 3.74 Å) and 6 Ba (2 at 4.18 and 4 at 4.33 Å)", "Ba4": "3 Ga (2 at 3.38 and 1 at 3.57 Å), 4 Rh at 3.59 Å and 6 Ba (2 at 4.00 and 4 at 4.16 Å)", "Rh": "2 Ga at 2.48 Å (130° apart) and 7 Ba (2 at 3.24, 4 at 3.59 and 1 at 3.68 Å)", "Ga1 and Ga3": "2 Ga at 2.60 Å (120° apart) and 7 Ba at 3.46 to 3.82 Å", "Ga2": "2 Rh at 2.48 Å (130° apart) and 7 Ba (2 at 3.38, 4 at 3.52 and 1 at 3.74 Å)"}, "lowest_mixture_of_other_formulas": [{"formula": "Ba8Ga7", "space_group": "P2_13", "share_of_atoms": 0.567, "formation_energy_eV_per_atom": -0.468, "structure_is_from": "the Materials Project"}, {"formula": "BaRhGa", "space_group": "P4/nmm", "share_of_atoms": 0.331, "formation_energy_eV_per_atom": -0.653, "structure_is_from": "OQMD"}, {"formula": "Ba6Rh", "space_group": "Pnma", "share_of_atoms": 0.102, "formation_energy_eV_per_atom": -0.163, "structure_is_from": "Alexandria"}], "energy_above_that_mixture_meV_per_atom": 59}, "notes_on_the_results": {"notes": ["No moments survive from a start with parallel spins. The first, coarse run had moments, which died in the relaxation."]}, "run_times": {"relaxation_and_ground_state": ["The learned potential PET-MAD, first guess at the structure, which DFT may not use (8 atoms): 16 s on 4 vCPUs (AMD EPYC).", "r²SCAN single point, 4 runs (8 atoms): from 15 s (120 k-points, light settings) to 31 s (120 k-points, spin-polarised, light settings) on 4 vCPUs (AMD EPYC), summing to 1.7 min.", "r²SCAN relaxation, 2 runs (8 atoms, 168 k-points, spin-polarised, 5 steps): 38 to 44 s each on 16 vCPUs (AMD EPYC).", "r²SCAN single point with band energies (8 atoms, 168 k-points, bands at 177 k-points): 14 s on 16 vCPUs (AMD EPYC).", "Together these used 34 vCPU-minutes."]}}